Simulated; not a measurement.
{"formula": "C14H26NiO6", "space_group": "P-1", "property": "electric field gradients and quadrupole couplings", "method": {"name": "r²SCAN+rVV10", "program": "our DFT code", "known_error": "In our tests on 74 crystals, none a known magnet or with a U, 83 quadrupole couplings lay typically 10% from the measured ones, but small ones can be far off, and in four salts with nearly degenerate d orbitals Fe's Mössbauer splittings were mostly 1.6 to 3 times too large."}, "notes": ["The gradients are for atoms at rest. Vzz is the tensor's principal value of largest size. A coupling is the size of eQVzz/h, for the isotope's tabulated quadrupole moment Q (Stone, IAEA, INDC(NDS)-0833, 2021). A site's number counts its element's sites in the structure's order.", "The gradient at Ni is less sure than the known error says. In our repeats of gradients over 0.3 × 10²¹ V/m² that passed our other checks, our DFT code's and VASP's sizes differed by over a quarter at 17 of 48 sites of Ni and 12 of 44 of Ir, against 4% of all others.", "The gradients are those of the magnetic state, whose order, uneven filling of the orbitals or slight distortion can give a site a gradient or an asymmetry that the structure's symmetry forbids. Where it makes a site's atoms differ, the largest is given. An NQR line leaves out the hyperfine field of that order, which would split it.", "Our tests had no ²H. Where water or a CH₃, NH₃ or NH₄ group turns, a measured coupling is an average, and can be far smaller.", "The remaining notes are on the crystal's structure and ground state.", "Without a U, the gap in r²SCAN+rVV10 of a compound with moments on an open d shell can be several times too narrow.", "r²SCAN+rVV10 can choose the wrong magnetic order, or give one to a crystal that really has none."], "caution": "Some of these results are doubtful; see the notes after them.", "values": {"sites": {"Ni": {"Vzz_1e21_V_per_m2": 5.69, "asymmetry": 0.34, "isotope": "61Ni", "quadrupole_coupling_size_MHz": 22.3, "highest_NQR_line_MHz": 11.3}, "H1": {"Vzz_1e21_V_per_m2": 2.97, "asymmetry": 0.13, "isotope": "2H", "quadrupole_coupling_size_MHz": 0.205, "highest_NQR_line_MHz": 0.161}, "H2": {"Vzz_1e21_V_per_m2": 2.83, "asymmetry": 0.03, "isotope": "2H", "quadrupole_coupling_size_MHz": 0.195, "highest_NQR_line_MHz": 0.148}, "H3": {"Vzz_1e21_V_per_m2": 2.77, "asymmetry": 0.02, "isotope": "2H", "quadrupole_coupling_size_MHz": 0.192, "highest_NQR_line_MHz": 0.145}, "H4": {"Vzz_1e21_V_per_m2": 2.83, "asymmetry": 0.03, "isotope": "2H", "quadrupole_coupling_size_MHz": 0.196, "highest_NQR_line_MHz": 0.148}, "H5": {"Vzz_1e21_V_per_m2": 2.84, "asymmetry": 0.03, "isotope": "2H", "quadrupole_coupling_size_MHz": 0.196, "highest_NQR_line_MHz": 0.149}, "H6": {"Vzz_1e21_V_per_m2": 2.74, "asymmetry": 0.08, "isotope": "2H", "quadrupole_coupling_size_MHz": 0.189, "highest_NQR_line_MHz": 0.146}, "H7": {"Vzz_1e21_V_per_m2": 2.8, "asymmetry": 0.02, "isotope": "2H", "quadrupole_coupling_size_MHz": 0.194, "highest_NQR_line_MHz": 0.147}, "H8": {"Vzz_1e21_V_per_m2": 2.81, "asymmetry": 0.02, "isotope": "2H", "quadrupole_coupling_size_MHz": 0.194, "highest_NQR_line_MHz": 0.147}, "H9": {"Vzz_1e21_V_per_m2": 2.81, "asymmetry": 0.02, "isotope": "2H", "quadrupole_coupling_size_MHz": 0.194, "highest_NQR_line_MHz": 0.147}, "H10": {"Vzz_1e21_V_per_m2": 2.68, "asymmetry": 0.08, "isotope": "2H", "quadrupole_coupling_size_MHz": 0.186, "highest_NQR_line_MHz": 0.143}, "H11": {"Vzz_1e21_V_per_m2": 2.73, "asymmetry": 0.02, "isotope": "2H", "quadrupole_coupling_size_MHz": 0.189, "highest_NQR_line_MHz": 0.143}, "H12": {"Vzz_1e21_V_per_m2": 2.73, "asymmetry": 0.03, "isotope": "2H", "quadrupole_coupling_size_MHz": 0.189, "highest_NQR_line_MHz": 0.143}, "H13": {"Vzz_1e21_V_per_m2": 3.09, "asymmetry": 0.16, "isotope": "2H", "quadrupole_coupling_size_MHz": 0.213, "highest_NQR_line_MHz": 0.168}, "C1": {"Vzz_1e21_V_per_m2": -0.1, "asymmetry": 0.88}, "C2": {"Vzz_1e21_V_per_m2": 4.19, "asymmetry": 0.55}, "C3": {"Vzz_1e21_V_per_m2": 4.25, "asymmetry": 0.64}, "C4": {"Vzz_1e21_V_per_m2": 0.47, "asymmetry": 0.53}, "C5": {"Vzz_1e21_V_per_m2": 0.63, "asymmetry": 0.22}, "C6": {"Vzz_1e21_V_per_m2": 0.42, "asymmetry": 0.96}, "C7": {"Vzz_1e21_V_per_m2": 4.1, "asymmetry": 0.18}, "O1": {"Vzz_1e21_V_per_m2": -12.4, "asymmetry": 0.62, "Vzz_axis": "at 85° to its shortest bond (to C)", "isotope": "17O", "quadrupole_coupling_size_MHz": 7.7, "highest_NQR_line_MHz": 2.17}, "O2": {"Vzz_1e21_V_per_m2": -11.4, "asymmetry": 0.8, "Vzz_axis": "at 87° to its shortest bond (to C)", "isotope": "17O", "quadrupole_coupling_size_MHz": 7.06, "highest_NQR_line_MHz": 1.93}, "O3": {"Vzz_1e21_V_per_m2": -15.5, "asymmetry": 0.86, "Vzz_axis": "at 84° to the line to its nearest atom, an H", "isotope": "17O", "quadrupole_coupling_size_MHz": 9.6, "highest_NQR_line_MHz": 2.6}}}, "structure": {"cell": {"a": 5.2, "b": 8.632, "c": 9.044, "alpha": 74.99, "beta": 81.15, "gamma": 76.64}, "sites": [["Ni", "1a", 0, 0, 0], ["H", "2i", 0.0212, 0.5308, 0.3266], ["H", "2i", 0.2149, 0.798, 0.493], ["H", "2i", 0.1817, 0.1874, 0.2649], ["H", "2i", 0.2047, 0.5692, 0.8147], ["H", "2i", 0.2526, 0.5874, 0.4937], ["H", "2i", 0.2277, 0.9124, 0.6834], ["H", "2i", 0.2551, 0.4599, 1.0071], ["H", "2i", 0.3062, 0.1469, 0.4458], ["H", "2i", 0.3749, 0.3174, 0.2994], ["H", "2i", 0.4248, 0.0435, 0.7093], ["H", "2i", 0.4949, 0.7012, 0.3914], ["H", "2i", 0.497, 0.4186, 0.8578], ["H", "2i", 0.4989, 0.855, 0.9478], ["C", "2i", -0.003, 0.3491, 0.7504], ["C", "2i", 0.1378, 0.7604, 0.2818], ["C", "2i", 0.1532, 0.3176, 0.8721], ["C", "2i", 0.2822, 0.7065, 0.4242], ["C", "2i", 0.2825, 0.4505, 0.8874], ["C", "2i", 0.3503, 0.1909, 0.3218], ["C", "2i", 0.4011, 0.9162, 0.7358], ["O", "2i", 0.1526, 0.9016, 0.2], ["O", "2i", 0.1997, 0.1819, 0.9711], ["O", "2i", 0.3384, 0.8619, 0.8985]], "relaxed_in": "r²SCAN+rVV10", "starting_structure": "a measured one from the Crystallography Open Database"}, "ground_state": {"method": "r²SCAN+rVV10", "program": "our DFT code", "energy_above_hull_meV_per_atom": 116, "magnetic_order": "ferromagnetic", "kind_of_order_is_decided_in_this_method": false}, "notes_on_the_results": {"notes": ["By Löwdin's projections, O1's p orbital along the axis of Vzz holds 1.82 electrons, and the two across it 1.51 each on average; O2's p orbital along the axis of Vzz holds 1.80 electrons, and the two across it 1.52 each on average; O3's p orbital along the axis of Vzz holds 1.90 electrons, and the two across it 1.51 each on average. These counts move charge from anions to cations, so they compare only between sites with like neighbours, and to about 0.03 electron. In our tests such counts followed large changes of a gradient, but not always those of about 10%.", "Where the asymmetry is near 1, Vzz's sign and axis say little.", "The remaining notes are on the crystal's structure and ground state.", "Its volume ends 7% smaller than in the measured structure from which it began. The calculation leaves out thermal and zero-point expansion.", "The magnetic order is undecided, since the lowest states are too close to rank with confidence."]}, "run_times": {"this_property": ["Our DFT code, r²SCAN+rVV10 single point with electric field gradients (47 atoms, 120 k-points, spin-polarised): 58 s on 16 vCPUs (AMD EPYC).", "Our DFT code, r²SCAN+rVV10 single point (47 atoms, 120 k-points, spin-polarised): 1.8 min on 16 vCPUs (AMD EPYC).", "Together these used 43 vCPU-minutes."]}}